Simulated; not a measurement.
{"formula": "YRu4B4", "space_group": "I4_1/acd", "property": "surface energy and work function", "of": {"face": "(1 0 1)", "termination": "B, with Ru at 0.21 Å beneath it as cut"}, "method": {"name": "r²SCAN on a slab", "program": "dft", "known_error": "In our r²SCAN tests, work functions were 0.2 eV too low on average and up to 0.7 (37 faces of 16 crystals), and five elements' mean surface energies within 21% of measurement; compounds' are untested."}, "notes": ["The surface stress is rough: in our test on one face of a metal, it went from 0.8 to 1.9 N/m with the mesh and the thickness.", "The slab is bare and stoichiometric. A learned potential (PET-OMat) chose its cut and starting positions, from which r²SCAN relaxed it. A reconstruction may have been missed, and no other thickness was tried."], "structure": {"origin_choice": 2, "cell": {"a": 7.447, "c": 14.992}, "sites": [["Y", "8b", 0, 0.25, 0.125], ["Ru", "32g", 0.1153, 0.102, 0.4366], ["B", "32g", 0.1413, 0.0829, 0.2937]], "relaxed_in": "r²SCAN", "starting_structure": "a measured one from the Crystallography Open Database", "slab": {"atoms": 72, "thickness_A": 13.3, "surface_cell": {"a": 7.45, "b": 9.16, "gamma": 114.0}}}, "values": {"surface_energy_J_per_m2": 2.41, "work_function_eV": 4.34, "tensile_surface_stress_averaged_over_directions_N_per_m": 1.4, "outer_atoms_move_out_from_slab_middle_A": {"B": -0.27}}, "ground_state": {"method": "r²SCAN", "program": "dft", "energy_above_hull_meV_per_atom": 0, "magnetic_order": "none"}, "notes_on_the_results": {"notes": ["The cut breaks 19.3 Ru–B (2.16 to 2.27 Å), 16.0 Ru–Ru (2.70 to 3.10 Å), 16.0 Y–B (2.96 to 3.19 Å), 16.0 Y–Ru (2.91 to 3.21 Å) and 3.2 B–B (1.80 Å) bonds per nm², for the two new faces together.", "Another cut of this face gives 2.48 J/m², as the mean of its two sides.", "Another cut of this face gives 2.47 J/m², as the mean of its two sides."]}, "run_times": {"this_property": ["The learned potential PET-OMat, first guess at the structure, which DFT may not use (36 atoms): 13 s on 4 vCPUs (AMD EPYC).", "The learned potential PET-OMat, screening and relaxations of candidate slabs, 4 runs: from 58 s (at most 112 atoms, 1 face) to 8.2 min (at most 200 atoms, 6 faces) on 16 vCPUs, summing to 12 min.", "r²SCAN relaxation in a fixed cell, 6 runs (72 atoms, cell with vacuum): from 45 s (25 k-points, 5 steps) to 1.8 min (25 k-points, 6 steps) on 16 vCPUs, summing to 8.8 min.", "r²SCAN single point, 10 runs: from 51 s (36 atoms, 576 k-points) to 3.3 min (36 atoms, 480 k-points) on 16 vCPUs, summing to 17 min.", "Together these used 10 vCPU-hours.", "These runs were for 6 cuts of its faces together."]}}